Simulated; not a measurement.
{"formula": "Pb3I4Br2", "space_group": "R-3m", "property": "effective masses", "method": {"name": "r²SCAN+rVV10 without spin–orbit coupling or phonons, as the bare bands' conductivity masses, averaged over each edge's carriers at 300 K", "program": "The DFT code and BoltzTraP2 26.3.1"}, "notes": ["A carrier's mass is the harmonic mean over directions.", "The distance to the next band is the least at one k-point, among the states within 0.1 eV of the edge.", "Spin–orbit coupling on its heavy atoms can change the masses markedly.", "Values are capped at 50 mₑ. A heavier mass is only rough, and the interpolation's noise can make it far too light.", "Coordinates of k are in the reciprocal axes of the conventional cell.", "The remaining notes are on the crystal's structure and ground state.", "Without spin–orbit coupling, the gap in r²SCAN+rVV10 of a halide of Tl or Pb is typically about 10% too narrow.", "With spin–orbit coupling a gap in r²SCAN+rVV10 is usually too narrow, so it needn't be nearer the real one than the gap without."], "caution": "Some of these results are doubtful; see the notes after them.", "structure": {"cell": {"a": 4.515, "c": 60.989}, "sites": [["Pb", "3a", 0, 0, 0], ["Pb", "6c", 0, 0, 0.4414], ["I", "6c", 0, 0, 0.1938], ["I", "6c", 0, 0, 0.3021], ["Br", "6c", 0, 0, 0.0821]], "relaxed_in": "r²SCAN+rVV10", "starting_structure": "a calculated one, made by putting other elements into a structure from the Materials Project or the Crystallography Open Database and relaxing it with the learned potential PET-OMat"}, "values": {"electron_mass_mₑ": 0.46, "electron_masses_by_direction_mₑ": {"in the ab plane": 0.31, "along c": "over 50"}, "electron_density_of_states_mass_mₑ": 0.65, "effective_density_of_conduction_states_at_300_K_per_cm3": 1.3e+19, "conduction_bottom_at": "zone-boundary point k = (0, 0, 1.5)", "distance_to_the_next_conduction_band_eV": 0.1, "hole_mass_mₑ": 3.9, "hole_masses_by_direction_mₑ": {"in the ab plane": 2.6, "along c": "over 50"}, "hole_density_of_states_mass_mₑ": 8.1, "effective_density_of_valence_states_at_300_K_per_cm3": 5.8e+20, "valence_top_at": "near k = (0.08, 0.09, 1.15)", "distance_to_the_next_valence_band_eV": 0.25}, "ground_state": {"method": "r²SCAN+rVV10", "program": "dft", "energy_above_hull_meV_per_atom": 16, "magnetic_order": "none"}, "notes_on_the_results": {"notes": ["Electrons, whose edge lies at the zone-boundary point k = (0, 0, 1.5): 0.31 mₑ in the ab plane and 52 along c, with a harmonic mean of 0.46. Their density-of-states mass, with all bands and valleys, is 0.65 mₑ. At the edge's own wavevector, the next band lies 0.15 eV higher. Among the states within 0.1 eV of the edge, that vertical distance falls to about 0.10 eV.", "Holes, whose edge lies at a point near k = (0.08, 0.09, 1.15): 2.63 mₑ in the ab plane and 110 along c, with a harmonic mean of 3.90. Their density-of-states mass, with all bands and valleys, is 8.15 mₑ. At the edge's own wavevector, the next band lies 0.42 eV lower. Among the states within 0.1 eV of the edge, that vertical distance falls to about 0.25 eV."], "on_the_method": {"known_error": "We have no test on bands as narrow as its holes', whose masses depend strongly on the functional, and whose real carriers often hop as small polarons."}}, "run_times": {"this_property": ["r²SCAN+rVV10 single point with band energies, 3 runs (9 atoms, 25 k-points): from 8 s (bands at 1 k-point) to 33 s (bands at 41 k-points) on 4 vCPUs (Intel Xeon), summing to 60 s.", "r²SCAN+rVV10 single point with band energies, 4 runs (9 atoms, 25 k-points): from 12 s to 61 s (both of those: bands at 320 k-points) on 16 vCPUs, summing to 2.2 min.", "BoltzTraP2, band interpolation and Boltzmann transport (9 atoms, 6 bands, 446 irreducible k-points): 12 s on 4 vCPUs (AMD EPYC).", "Together these used 40 vCPU-minutes."]}}